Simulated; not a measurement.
{"formula": "SrCF", "space_group": "C2/m", "property": "electronic permittivity and Born charges", "method": {"name": "HSE06 perturbation theory, with the ions held, on the structure from r²SCAN", "program": "dft", "known_error": "In our tests of HSE06 on 19 crystals without moments, the electronic permittivity was typically 2% from the measured one, and at worst 35% too low."}, "notes": ["The indices and the reflectance, at normal incidence, hold well below the gap and above the vibrations, and the polarisability is by Clausius and Mossotti's relation. A single permittivity is a mean over directions, and the single index and the reflectance follow from the mean electronic permittivity. The principal indices are listed lowest first, and the birefringence is their spread.", "Tensors have x along a and y in the plane of a and b, and a Born tensor is that of the atom at its site's listed position, with a row for each direction of the field.", "The structure's stability wasn't tested in HSE06.", "The remaining notes are on the crystal's structure and ground state.", "The gap in r²SCAN is typically 20 to 30% too narrow, by our tests."], "values": {"electronic_permittivity": 2.65, "refractive_index": 1.63, "principal_refractive_indices": [1.596, 1.607, 1.676], "birefringence": 0.08, "reflectance_below_the_gap": 0.057, "electronic_polarisability_Å3_per_formula_unit": 4.49, "electronic_permittivity_tensor": [[2.69, 0, -0.13], [0, 2.58, 0], [-0.13, 0, 2.67]], "born_charges_e": [{"site": "Sr", "mean": 2.36, "tensor": [[2.31, 0, -0.03], [0, 2.35, 0], [0.03, 0, 2.42]]}, {"site": "C", "mean": -1.03, "tensor": [[-1.08, 0, -0.02], [0, -1.11, 0], [-0.01, 0, -0.9]]}, {"site": "F", "mean": -1.33, "tensor": [[-1.22, 0, 0.05], [0, -1.25, 0], [-0.02, 0, -1.52]]}]}, "structure": {"cell": {"a": 7.198, "b": 4.097, "c": 7.235, "beta": 95.52}, "sites": [["Sr", "4i", 0.1469, 0, 0.2676], ["C", "4i", 0.453, 0, 0.0682], ["F", "4i", 0.1775, 0, 0.613]], "relaxed_in": "r²SCAN", "starting_structure": "a calculated one from the Alexandria database"}, "ground_state": {"method": "r²SCAN", "program": "dft", "energy_above_hull_meV_per_atom": 16, "magnetic_order": "none"}, "run_times": {"this_property": ["HSE06 single point (6 atoms, 24 k-points): 4 s on 16 vCPUs (AMD EPYC).", "HSE06 DFPT permittivity and Born charges with their ground state (6 atoms, 24 k-points, further k-points of its own for the field's response): 21 s on 16 vCPUs (AMD EPYC).", "Together these used 6.7 vCPU-minutes."]}}